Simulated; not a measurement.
{"formula": "Sr6Pd2Zn", "space_group": "P-31m", "property": "electric field gradients and quadrupole couplings", "method": {"name": "r²SCAN", "program": "our DFT code", "known_error": "In our tests on 74 crystals, 83 quadrupole couplings of various elements lay typically 10% from the measured ones, and within 25% four times in five, though small ones can be far off."}, "notes": ["The gradients are for atoms at rest. Vzz is the tensor's principal value of largest size. A coupling is the size of eQVzz/h, for the isotope's tabulated quadrupole moment Q (Stone, IAEA, INDC(NDS)-0833, 2021).", "The gradient at Pd is what is left of large parts that cancel. In our repeats of gradients over 0.3 × 10²¹ V/m² that passed our other checks, our DFT code's and VASP's sizes differed by over a quarter at 3 of 36 sites of Pd and 12 of 55 of Pt."], "caution": "Some of these results are doubtful; see the notes after them.", "values": {"sites": {"Sr": {"Vzz_1e21_V_per_m2": 4.73, "asymmetry": 0.84, "isotope": "87Sr", "quadrupole_coupling_size_MHz": 34.8, "highest_NQR_line_MHz": 5.46}, "Pd": {"Vzz_1e21_V_per_m2": 0.14, "asymmetry": 0.0, "isotope": "105Pd", "quadrupole_coupling_size_MHz": 2.29, "highest_NQR_line_MHz": 0.686}, "Zn": {"Vzz_1e21_V_per_m2": -0.43, "asymmetry": 0.0, "Vzz_axis": "along c", "isotope": "67Zn", "quadrupole_coupling_size_MHz": 1.26, "highest_NQR_line_MHz": 0.378}}}, "structure": {"cell": {"a": 7.629, "c": 7.261}, "sites": [["Sr", "6k", 0.3429, 0, 0.2373], ["Pd", "2c", "1/3", "2/3", 0], ["Zn", "1b", 0, 0, 0.5]], "relaxed_in": "r²SCAN", "starting_structure": "a calculated one from the Alexandria database"}, "ground_state": {"method": "r²SCAN", "program": "our DFT code", "energy_above_hull_meV_per_atom": 53, "magnetic_order": "none"}, "notes_on_the_results": {"notes": ["At Sr and Pd, a coarser mesh of k-points may change the gradient by up to a quarter, or by 0.04 × 10²¹ V/m² where it is small.", "Where the asymmetry is near 1, Vzz's sign and axis say little."]}, "run_times": {"this_property": ["Our DFT code, r²SCAN single point with electric field gradients, 2 runs (9 atoms): 22 s (9×9×9 k-mesh) and 28 s (1,200 k-points) on 16 vCPUs (Intel Xeon)."]}}